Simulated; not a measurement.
{"formula": "RhAs2", "space_group": "Pnnm", "property": "optical response and colour of a metal", "method": {"name": "r²SCAN", "program": "dft", "known_error": "In our tests on 21 metals, its reflectance near 633 nm missed the measured one by 4 percentage points in the median, but by 19 to 28 in copper, TiN and AuAl₂, and in an earlier test by 38 in VN."}, "notes": ["The spectrum is that of independent particles, without local fields or spin–orbit coupling. The free electrons' damping isn't calculated, but taken as 0.1 eV. The transitions between bands are smeared by 0.1 eV, and their lifetimes, which would smooth peaks and dips, are left out.", "A reflectance is a flat surface's at normal incidence, and the colour is that of its mirror reflection in daylight. They and ε are means over polarisations. The film is free-standing and has that mean ε, and the sunlight is AM1.5G. The sphere is far smaller than the wavelength, and a value for a range is a mean over photon energy.", "The lowest plasmon is taken as the first energy at which ε₁ rises through zero with an ε₂ under 2, or under 5 if that zero is sharp. The strongest peak of energy loss can lie far higher."], "caution": "The crystal's structure or ground state is in some doubt; see the notes after the results.", "values": {"unscreened_plasma_energy_of_free_electrons_eV": 3.43, "least_unscreened_plasma_energy_over_polarisations_eV": 2.89, "polarisation_of_plasmon_and_onset": "along c", "lowest_plasmon_eV": 0.93, "interband_onset_eV": 1.02, "width_of_clear_window_above_plasmon_eV": 0.09, "reflectance_percent": {"450 nm": 46, "550 nm": 43, "633 nm": 44, "650 nm": 44}, "permittivity_at_633_nm": {"ε1": 16, "ε2": 14}, "interband_ε2": {"0.5 eV": 2.2, "0.75 eV": 3.2, "1 eV": 4.9, "1.25 eV": 10, "1.5 eV": 11, "2 eV": 14, "3 eV": 20, "5 eV": 10}, "colour_CIELAB": {"L*": 72, "a*": 2, "b*": -2, "C*": 3}, "sunlight_absorbed_by_an_opaque_piece_percent": 56, "daylight_through_a_10_nm_film_percent": 27, "width_of_hyperbolic_range_eV": 0.22, "absorption_of_a_small_sphere_in_water_um2_per_um3": {"400 to 700 nm": 6.5, "700 to 1350 nm": 3.2}, "mean_interband_ε2_from_800_to_2500_nm": 6.4}, "structure": {"cell": {"a": 5.19, "b": 6.111, "c": 3.324}, "sites": [["Rh", "2a", 0, 0, 0], ["As", "4g", 0.1813, 0.3704, 0]], "relaxed_in": "r²SCAN", "starting_structure": "a calculated one from the Alexandria database"}, "ground_state": {"method": "r²SCAN", "program": "dft", "energy_above_hull_meV_per_atom": 44, "magnetic_order": "none"}, "notes_on_the_results": {"notes": ["The free electrons' plasma energy is 3.43 eV (2.9 along a, 2.9 along b and 4.3 along c). The plasmon is given for light polarised along c, where the crystal conducts best. With the transitions between bands, the lowest plasmon lies at 0.93 eV, where that polarisation's ε₁ rises through zero and ε₂, with the free electrons' part, is 2.7. With such a loss a zero counts only if its width is under a fifth of its energy, and this one's width is 0.10 eV, which depends on the assumed damping. By axis, the lowest plasmons are: none under 8 eV (a zero at 0.56 eV is too damped) along a, none under 8 eV (a zero at 0.60 eV is too damped) along b and 0.93 eV along c.", "Up to 8 eV, the mean ε₂ of the transitions between bands has a local peak of 28 at 3.5 eV. For light polarised along c, the ε₂ of the transitions between bands first reaches 1 at 1.02 eV. It stays under 1 from the plasmon up to 1.02 eV, which is a clear window of 0.09 eV, less than the transitions are smeared by.", "Between 0.5 and 5 eV, a small sphere of it in water absorbs with its most prominent peak at 0.88 eV, where its cross-section for each volume is 11 μm² per μm³ and ε is −3.2 + 3.1i for the polarisation that absorbs most. By 5 eV that cross-section has risen further, to 54. The sphere's plasmon needs ε₁ near −3.5 and a small ε₂.", "From 0.66 eV to 0.88 eV the crystal is hyperbolic: ε₁ is negative for one polarisation and positive for another, and in both larger in size than ε₂. The loss matters least at 0.76 eV, where ε is 10 + 8.7i along a, 10 + 3.9i along b and −12 + 4.8i along c. Its lower end is set by the positive ε₁, and just beyond it ε is 4.0 + 4.6i along b. Its upper end is set by the negative ε₁, and just beyond it ε is −2.6 + 3.0i along c.", "The remaining notes are on the crystal's structure and ground state.", "The crystal lies 44 meV per atom above another structure of this formula, one from the Materials Project in space group P2_1/c."]}, "run_times": {"this_property": ["r²SCAN single point with independent-particle optics (6 atoms, 540 k-points, 270-point k-mesh for the optics, 90 bands, k·p interpolation between the k-points): 58 s on 4 vCPUs (Intel Xeon)."]}}